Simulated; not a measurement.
{"formula": "TlMoBr6", "space_group": "P-1", "property": "band gap", "method": {"name": "HSE06, without phonons or spin–orbit coupling", "program": "dft", "known_error": "In our one test on a magnet of a 4d or 5d metal HSE06's gap was about 2 eV wider than the measured one, and in 44 magnetic insulators of 3d metals it missed by 0.7 eV on average."}, "notes": ["Whether the gap is direct is judged in the zone of the magnetic cell, which is twice as large as the crystal's primitive cell and folds its bands.", "Spin–orbit coupling, which is left out, may narrow or close this gap.", "In our tests on 202 insulators with thallium, it took 0.15 eV off the gap in the median, and up to 1.0.", "An atomic sphere holds only a third to three quarters of a 4d or 5d ion's spin.", "The remaining notes are on the crystal's structure and ground state.", "r²SCAN+U+rVV10 can choose the wrong magnetic order, or give one to a crystal that really has none."], "caution": "The crystal's structure or ground state is in some doubt; see the notes after the results.", "values": {"band_gap_eV": 0.99, "gap_type": "indirect, but nearly direct", "least_direct_gap_eV": 1.0, "band_gap_with_spin_orbit_eV": null, "sizes_of_the_largest_moments_within_atomic_spheres_μB": {"Mo": 2.1}}, "structure": {"cell": {"a": 6.836, "b": 7.083, "c": 10.045, "alpha": 79.24, "beta": 85.15, "gamma": 78.75}, "sites": [["Tl", "2i", 0.0097, 0.3414, 0.2711], ["Mo", "1a", 0, 0, 0], ["Mo", "1h", 0.5, 0.5, 0.5], ["Br", "2i", 0.1666, 0.7415, 0.4534], ["Br", "2i", 0.1703, 0.6374, 0.0938], ["Br", "2i", 0.1997, 0.9395, 0.7755], ["Br", "2i", 0.2863, 0.1198, 0.094], ["Br", "2i", 0.3508, 0.2274, 0.4224], ["Br", "2i", 0.3552, 0.3984, 0.7463]], "relaxed_in": "r²SCAN+U+rVV10 (U = 2.7 eV on Mo)", "starting_structure": "a calculated one from the Alexandria database"}, "ground_state": {"method": "r²SCAN+U+rVV10", "program": "dft", "energy_above_hull_meV_per_atom": 53, "band_gap_eV": 0.81, "band_gap_with_spin_orbit_eV": 0.81, "magnetic_order": "antiferromagnetic"}, "notes_on_the_results": {"notes": ["HSE06 with spin–orbit coupling isn't set up here for magnets. The change that the coupling makes in r²SCAN+U+rVV10 would leave a gap of 0.99 eV, but what it does to this partly filled shell there needn't hold in HSE06.", "The remaining notes are on the crystal's structure and ground state.", "The crystal's relaxation began in space group C2/c with 16 atoms in the primitive cell, and didn't keep that symmetry.", "The gap in r²SCAN+U+rVV10 may be too narrow, but a U on Mo or W can also open a gap in a crystal that is really a metal."]}, "run_times": {"this_property": ["HSE06 single point with band energies (32 atoms, 6 k-points, bands at 7 k-points, spin-polarised): 2.2 min on 32 vCPUs (Intel Xeon).", "PBEsol+U single point (32 atoms, 4 k-points, spin-polarised): 33 s on 4 vCPUs (Intel Xeon).", "HSE06 single point (32 atoms, 6 k-points, spin-polarised): 50 s on 32 vCPUs (Intel Xeon).", "Together these used 99 vCPU-minutes."]}}